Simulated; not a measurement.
{"defect": "a vacancy of O", "place": "9.2 Å from the electrode's outer plane at interface 2, in the monoclinic HfO₂", "stack": "monoclinic HfO₂(010) between TiN(001) electrodes with 3.7 more O per nm²", "series": ["A vacancy of O (3-fold in the interior), in a stack of monoclinic HfO₂(010) between TiN(001) electrodes with 3.7 more O per nm², by its depth", "A vacancy of O in the middle of the oxide, for monoclinic HfO₂ between electrodes, by the electrode"], "model": "The clean cell has 296 atoms and an area of 107 Å², with sides of 10.6 and 10.7 Å. It repeats the electrode and the oxide with no vacuum, so it's a shorted capacitor with two interfaces, whose outer planes of metal are 21.8 Å apart. The electrode is 5 atomic planes of rock-salt TiN(001). It's strained by +2.5% and −3.0% in the plane, to fit the oxide, which has r²SCAN's lattice. The oxide has 4 O atoms beyond its formula for each interface. From interface 1 to 2, its planes of 8 cations have 12, 16, 16, 16, 16, 16, 16 and 12 O atoms before, between and after them. The learned potential PET-MAD annealed its faces from 2200 K, with springs that kept the electrode whole and the layers from mixing. r²SCAN took the lowest of 3 such stacks, tried 14 local disturbances on it (none of the last round lowered it by over 0.06 eV), and relaxed its atoms and period. It is one model, and a real interface has many structures. ", "method": "Plane-wave PAW DFT, with waves that fade out about a cutoff of 510 eV and end at 561, a shifted 2×2×1 k-mesh and 0.2 eV of Gaussian smearing, extrapolated to none. The meta-GGA r²SCAN and the screened hybrid HSE06 each relaxed all the atoms, and the meta-GGA LAK is a single point on r²SCAN's structures. Each functional's last run had a search for lower electronic states, and a free spin unless a note says otherwise. A hybrid gives the oxide the widest gap of these, and is the least suited to the metal. The learned potential PET-MAD relaxed 9 starts at this site. r²SCAN relaxed 2 of the resulting forms and the unrelaxed site, and then the lowest with its ions moved as for a higher and a lower charge. HSE06 began from r²SCAN's lowest, from any near rival of another charge, from the unrelaxed site, and with those moves if a level lay near the Fermi level. Before r²SCAN's lowest form was chosen, another learned potential relaxed 64 distortions of the best so far, which gave no new form to try. The lattice is the clean stack's. Every formation energy includes r²SCAN's step to a 4×4×1 mesh, which is −0.01 eV. The oxide's band edges are its bulk's in the same functional, lined up by the potential at its inner atoms. The cell is neutral, so any charge on the defect comes from the electrodes, whose Fermi level sets it. Every value is for this cell's 9.4 × 10¹³ defects per cm², with no correction to a lone defect. Inside the oxide that density favours smaller charges, lowers a positive defect's levels and raises a negative one's. No value has vibrations or temperature.", "known_errors": "Against 10 measured barriers for electrons, in stacks with stoichiometric interfaces, HSE06 was 1.34 eV off on average (42% of their size), mostly too low. That failed our check, as it did no better between like cases than predicting no change. Against 8 measured barriers for electrons, in stacks with oxidised interfaces, HSE06 was 0.80 eV off on average (25% of their size), mostly too low. That failed our check, as it did no better between like cases than predicting no change. A defect's shift of the barrier had the measured sign in 9 of 9 cases in HSE06, as a median over sites, though 7 of those medians were under 0.1 eV. No formation energy or size of a shift was checked. Where this model's barriers differ from a real gate's, a defect inside the oxide can take another charge there, and its energy differs by about its charge times that. In r²SCAN, doubling the cell's area (at one k-point) lowered the formation energies of charged defects inside the oxide by 0.07 to 0.21 eV in HfO₂ (four cases, averaging 3.5% of their mean size) and by 0.4 to 0.5 eV in SiO₂ (three, 23%). It moved two in amorphous Al₂O₃ by −0.1 and +0.7 eV, the second of which had rebuilt the small cell's glass, and two at an interface by up to 0.06 eV. A harder search, from other random starts, agreed within 0.02 eV in 22 of 23 sampled cases, and lowered one O vacancy in a glass by 1.4 eV (23%). Both used only PET-MAD. Further starts from another learned potential lowered 5 of 50 cases by over 0.1 eV, by a median of 0.4 eV (19%) and up to 4.8, and the method says whether this case had those. No search annealed, so a lower form can still be missed, above all in a glass.", "notes": ["In HSE06 and r²SCAN the bonding also changed over 5 Å from the defect (11 bonds), which is particular to this model, and the bands' shifts include that dipole.", "In HSE06 charge +1 is only 0.08 eV higher.", "In LAK charge +2 is only 0.16 eV higher, and may well be the lower for a lone defect.", "By a continuum model that is good to about a factor of two, with a charge of +2 its periodic copies raise the formation energy by roughly 0.3 eV, against a lone defect's between the same electrodes."], "conventions": "A formation energy exchanges atoms with O₂ molecules. Edges and peaks count from the Fermi level, and the near atoms' places from the defect, with z rising through the oxide from interface 1 to 2. The barrier runs from the Fermi level to the oxide's conduction edge, and HSE06's is for its own relaxed stack. The bands' shift fades towards a far electrode because the two are shorted. A peak is one in the density of Kohn–Sham states on the oxide's atoms near the defect, between −5 and +2.8 eV, and isn't a charge transition level. An orbital of both spins that lay wholly on those atoms would count as two states. The defect's charge state counts from the clean site, and is inferred from the count of electrons, the spin and the electrode's gain of Bader electrons, where those agree. Other charge states are given if they were found within 0.7 eV in r²SCAN, or 0.35 in HSE06. The electrode's gain is a tenth to four fifths of the charge, since the oxide's polarisation offsets part of it, and its outer layer can take part. The energy of moving this site's O atom elsewhere is the vacancy's formation energy plus that of the O in its new place, in a separate cell with r²SCAN's structure, so the two don't interact. A negative scavenging energy means that the electrode's interior would take it. An O that is added at the interface often takes another's site and pushes that one along it or into the oxide, so its energy depends on this model's structure.", "the_site_in_the_clean_stack_in_r²SCAN": [{"atom": "O221", "bonds_angstrom": ["Hf 2.03", "Hf 2.06", "Hf 2.13"], "bader_charge": -1.34}], "formation_energy_eV": {"HSE06": 6.16, "LAK": 6.26, "r²SCAN": 6.11}, "inferred_charge_state": {"HSE06": "+2", "LAK": "+1", "r²SCAN": "+2"}, "other_charge_states_found_eV_higher": {"HSE06": {"+1": 0.08}, "LAK": {"+2": 0.16}, "r²SCAN": {"+1": 0.15}}, "scavenging_energies_eV": {"on an inner site of the electrode's N, which is pushed towards the interface or into it": {"HSE06": 7.18, "LAK": 7.53, "r²SCAN": 7.03}, "in a vacancy of N that the electrode already has": {"HSE06": 2.36, "LAK": 2.08, "r²SCAN": 1.76}}, "moving_its_O_to_the_nearer_interface_eV": {"HSE06": 3.92, "LAK": 3.99, "r²SCAN": 3.75}, "electron_barrier_of_the_clean_interface_eV": {"HSE06": 1.87, "LAK": 1.81, "r²SCAN": 1.71}, "agreement_of_the_functionals": {"formation_energy": "the same sign in all, with a spread of 0.15 eV, or 2% of its mean size"}, "relaxed_structure": {"HSE06": {"bonds_angstrom": {"Hf205": {"O197": 2.02, "O189": 2.02, "O193": 2.1, "O209": 2.11, "O215": 2.13, "O219": 2.14}, "Hf229": {"O244": 2.0, "O245": 2.03, "O233": 2.07, "O217": 2.09, "O239": 2.12, "O214": 2.25}, "Hf225": {"O233": 2.01, "O238": 2.01, "O210": 2.06, "O215": 2.08, "O241": 2.19, "O220": 2.2}}, "distances_across_the_vacancy_angstrom": {"Hf229–Hf225": {"now": 3.67, "clean": 3.32}, "Hf205–Hf225": {"now": 3.78, "clean": 3.42}, "Hf205–Hf229": {"now": 4.37, "clean": 3.9}}, "new_bonds_between_host_atoms_angstrom": {"N11–Hf280": 2.62, "N21–Hf278": 2.25, "N116–Hf130": 2.47, "Hf277–O282": 2.64, "Hf278–O294": 2.38, "Hf279–O295": 2.58, "Hf280–O285": 2.48}, "broken_bonds_angstrom": {"Hf130–O149": 3.2, "O258–Hf278": 3.29, "O266–Hf278": 3.0, "O268–Hf280": 3.05}, "largest_move_of_a_host_atom_angstrom": {"within 5 Å": 0.43, "beyond": 0.64}, "near_atoms_angstrom": {"O215": [0.41, 2.04, -0.39], "Hf205": [-1.08, 1.15, -1.61], "Hf225": [1.81, 1.09, 0.82], "O233": [1.44, -0.7, 1.66], "Hf229": [-0.12, -2.01, 1.26], "O209": [-2.45, -0.08, -0.57], "O197": [-0.88, -0.69, -2.43], "O210": [2.58, -0.01, -0.74], "O245": [-1.08, -0.74, 2.53], "O241": [0.31, 1.81, 2.23], "O214": [1.28, -2.61, -0.39], "O217": [-1.34, -2.69, -0.29], "O219": [-2.22, 2.44, -0.34], "O193": [0.31, 1.98, -2.95], "Hf231": [-0.94, 3.25, 1.19], "Hf202": [2.6, -1.74, -1.88], "Hf201": [-2.68, -1.75, -1.84], "O220": [3.12, 2.44, -0.32], "O244": [1.12, -3.21, 2.26], "O238": [2.98, 1.97, 2.21], "O239": [-1.54, -3.24, 2.25], "O189": [-2.35, 1.92, -2.99]}}, "r²SCAN": {"bonds_angstrom": {"Hf205": {"O197": 2.02, "O189": 2.02, "O193": 2.09, "O209": 2.12, "O215": 2.13, "O219": 2.14}, "Hf229": {"O244": 2.0, "O245": 2.03, "O233": 2.08, "O217": 2.08, "O239": 2.13, "O214": 2.24}, "Hf225": {"O233": 2.01, "O238": 2.01, "O210": 2.06, "O215": 2.08, "O241": 2.18, "O220": 2.2}}, "distances_across_the_vacancy_angstrom": {"Hf229–Hf225": {"now": 3.67, "clean": 3.33}, "Hf205–Hf225": {"now": 3.77, "clean": 3.41}, "Hf205–Hf229": {"now": 4.35, "clean": 3.89}}, "new_bonds_between_host_atoms_angstrom": {"N11–Hf280": 2.64, "N21–Hf278": 2.29, "N116–Hf130": 2.56, "Hf277–O282": 2.62, "Hf278–O294": 2.4, "Hf279–O295": 2.55, "Hf280–O285": 2.49}, "broken_bonds_angstrom": {"Hf130–O149": 3.17, "O258–Hf278": 3.29, "O266–Hf278": 2.89, "O268–Hf280": 2.99}, "largest_move_of_a_host_atom_angstrom": {"within 5 Å": 0.41, "beyond": 0.57}}, "r²SCAN's other form, which is the lowest in LAK": {"bonds_angstrom": {"Hf205": {"O197": 2.04, "O193": 2.11, "O209": 2.12, "O189": 2.12, "O219": 2.15, "O215": 2.17}, "Hf229": {"O245": 2.03, "O244": 2.06, "O233": 2.09, "O217": 2.1, "O239": 2.21, "O214": 2.24}, "Hf225": {"O233": 2.02, "O210": 2.04, "O238": 2.09, "O215": 2.1, "O241": 2.2, "O220": 2.22}}, "distances_across_the_vacancy_angstrom": {"Hf229–Hf225": {"now": 3.46, "clean": 3.33}, "Hf205–Hf225": {"now": 3.54, "clean": 3.41}, "Hf205–Hf229": {"now": 4.05, "clean": 3.89}}, "new_bonds_between_host_atoms_angstrom": {"N21–Hf278": 2.59, "N116–Hf130": 2.63}, "broken_bonds_angstrom": {"Hf130–O149": 3.1, "O258–Hf278": 3.16}, "largest_move_of_a_host_atom_angstrom": {"within 5 Å": 0.16, "beyond": 0.41}}}, "other_minima_without_the_electronic_search": {"HSE06": [{"eV_higher": 0.08, "spin_in_the_oxide_muB": 1.0}, {"eV_higher": 0.38}], "r²SCAN": [{"eV_higher": 0.15, "spin_in_the_oxide_muB": 1.0}]}, "electrons": {"HSE06": {"oxide_edges_nearest_the_defect_in_the_clean_stack_eV": {"valence": -3.81, "conduction": 1.87}, "those_edges_as_the_layer_of_defects_shifts_them_eV": {"valence": -4.08, "conduction": 1.61}, "peaks_that_it_adds_in_that_gap": [{"eV": 1.22, "state": "empty", "states_on_the_near_atoms": 1.6, "mostly_on": ["Hf229", "Hf205", "Hf225", "O215"]}], "bader_electrons_gained_by_the_electrode": 1.18, "bader_charges": {"Hf205": 2.73, "Hf229": 2.71, "Hf225": 2.74}, "their_changes_from_the_clean_stack": {"Hf205": -0.04, "Hf229": -0.06, "Hf225": -0.03}, "spin_on_the_near_atoms_muB": 0.0, "shift_of_the_oxide's_bands_eV_by_distance_from_that_interface": {"4 Å": 0.03, "8 Å": -0.19, "12 Å": -0.25, "15 Å": -0.11, "18 Å": 0.04}}, "LAK": {"oxide_edges_nearest_the_defect_in_the_clean_stack_eV": {"valence": -2.99, "conduction": 1.81}, "those_edges_as_the_layer_of_defects_shifts_them_eV": {"valence": -3.17, "conduction": 1.63}, "peaks_that_it_adds_in_that_gap": [{"eV": -0.71, "state": "filled", "states_on_the_near_atoms": 0.9, "mostly_on": ["Hf229", "Hf205", "Hf225"]}, {"eV": 0.94, "state": "empty", "states_on_the_near_atoms": 0.9, "mostly_on": ["Hf229", "Hf205", "Hf225"]}], "bader_electrons_gained_by_the_electrode": 0.58, "bader_charges": {"Hf205": 2.57, "Hf229": 2.52, "Hf225": 2.57}, "their_changes_from_the_clean_stack": {"Hf205": -0.21, "Hf229": -0.27, "Hf225": -0.21}, "spin_on_the_near_atoms_muB": 0.89, "shift_of_the_oxide's_bands_eV_by_distance_from_that_interface": {"4 Å": -0.05, "8 Å": -0.16, "12 Å": -0.16, "15 Å": -0.07, "18 Å": 0.0}}, "r²SCAN": {"oxide_edges_nearest_the_defect_in_the_clean_stack_eV": {"valence": -2.87, "conduction": 1.71}, "those_edges_as_the_layer_of_defects_shifts_them_eV": {"valence": -3.21, "conduction": 1.37}, "peaks_that_it_adds_in_that_gap": [{"eV": 0.97, "state": "empty", "states_on_the_near_atoms": 1.6, "mostly_on": ["Hf229", "Hf205", "Hf225", "O215"]}], "bader_electrons_gained_by_the_electrode": 1.12, "bader_charges": {"Hf205": 2.68, "Hf229": 2.66, "Hf225": 2.69}, "their_changes_from_the_clean_stack": {"Hf205": -0.04, "Hf229": -0.06, "Hf225": -0.04}, "spin_on_the_near_atoms_muB": 0.0, "shift_of_the_oxide's_bands_eV_by_distance_from_that_interface": {"4 Å": -0.04, "8 Å": -0.26, "12 Å": -0.32, "15 Å": -0.19, "18 Å": -0.04}}}, "run_times": ["search of the defect's forms with the learned potential PET-MAD, 5 runs (295 to 297 atoms): 111 to 338 s each on 16 vCPUs (AMD EPYC, Intel Xeon).", "relaxation with r²SCAN, 18 runs (295 to 297 atoms): 136 to 879 s each on 16 vCPUs (AMD EPYC).", "single point with r²SCAN, 13 runs (295 to 297 atoms): 256 to 1,535 s each on 32 vCPUs (AMD EPYC).", "relaxation with r²SCAN, 5 runs (295 atoms): 399 to 1,254 s each on 32 vCPUs (AMD EPYC).", "relaxations with a learned potential, and not DFT, 5 runs (295 to 297 atoms): 9 to 16 s each on one shared H100.", "single point with HSE06, 4 runs (295 to 296 atoms): 202 to 417 s each on one H100.", "relaxation with HSE06, 2 runs (296 atoms): 43 to 54 s each on one H100.", "single point with HSE06, 5 runs (295 to 297 atoms): 195 to 282 s each on one H200.", "relaxation with HSE06, 4 runs (295 atoms): 62 to 119 s each on one H200.", "single point with LAK, 7 runs (295 to 297 atoms): 645 to 1,518 s each on 32 vCPUs (AMD EPYC).", "survey of an interstitial's places with the learned potential PET-MAD, 2 runs (297 atoms): 100 to 142 s each on 16 vCPUs (AMD EPYC).", "single point with PBEsol, 5 runs (295 to 297 atoms): 467 to 1,119 s each on 32 vCPUs (AMD EPYC)."]}